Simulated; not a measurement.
{"formula": "C11H11BrN2O2", "space_group": "P2_1", "property": "electric field gradients and quadrupole couplings", "method": {"name": "r²SCAN+rVV10", "program": "dft", "known_error": "In our tests on 74 crystals, 83 quadrupole couplings of various elements lay typically 10% from the measured ones, and within 25% four times in five, though small ones can be far off."}, "notes": ["The gradients are for atoms at rest. Vzz is the tensor's principal value of largest size. A coupling is the size of eQVzz/h, for the isotope's tabulated quadrupole moment Q (Stone, IAEA, INDC(NDS)-0833, 2021). A site's number counts its element's sites in the structure's order.", "Our tests had no ²H, and no ¹⁴N in a molecule. Where water or a CH₃, NH₃ or NH₄ group turns, a measured coupling is an average, and can be far smaller.", "The remaining notes are on the crystal's structure and ground state.", "In a crystal of molecules, the gap in r²SCAN+rVV10 was typically 35 to 45% narrower than by G₀W₀ in our tests."], "caution": "The crystal's structure or ground state is in some doubt; see the notes after the results.", "structure": {"cell": {"a": 4.878, "b": 11.568, "c": 9.77, "beta": 95.79}, "sites": [["C", "2a", 0.0044, 0.0122, 0.1786], ["C", "2a", 0.102, 0.2007, 0.098], ["C", "2a", 0.1665, 0.1112, 0.1902], ["C", "2a", 0.118, 0.691, 1.0035], ["C", "2a", 0.2137, 0.5, 0.9228], ["C", "2a", 0.2387, 0.5312, 0.3491], ["C", "2a", 0.3092, 0.4068, 0.4038], ["C", "2a", 0.275, 0.5906, 0.0155], ["C", "2a", 0.3563, 0.6219, 0.4511], ["C", "2a", 0.5042, 0.403, 0.2919], ["C", "2a", 0.4958, 0.0769, 0.8699], ["H", "2a", -0.0281, 0.6523, 0.5104], ["H", "2a", 0.0224, 0.5463, 0.313], ["H", "2a", 0.138, 0.3466, 0.3866], ["H", "2a", 0.2249, 0.2787, 0.1061], ["H", "2a", 0.1676, 0.7619, 0.074], ["H", "2a", 0.3381, 0.4221, 0.9289], ["H", "2a", 0.2444, 0.724, 0.6071], ["H", "2a", 0.3358, 0.1188, 0.2703], ["H", "2a", 0.3191, 0.0326, 0.9066], ["H", "2a", 0.4056, 0.4004, 0.5089], ["H", "2a", 0.4265, 0.1612, 0.829], ["O", "2a", 0.394, 0.1425, 0.5363], ["O", "2a", 0.3247, 0.8355, 0.7445], ["N", "2a", 0.1767, 0.6702, 0.5276], ["N", "2a", 0.4182, 0.5072, 0.2411], ["Br", "2a", 0.0798, 0.8904, 0.3085]], "relaxed_in": "r²SCAN+rVV10", "starting_structure": "a measured one from the Crystallography Open Database"}, "values": {"sites": {"C1": {"Vzz_1e21_V_per_m2": -3.52, "asymmetry": 0.64}, "C2": {"Vzz_1e21_V_per_m2": 3.08, "asymmetry": 0.1}, "C3": {"Vzz_1e21_V_per_m2": 2.6, "asymmetry": 0.29}, "C4": {"Vzz_1e21_V_per_m2": 2.8, "asymmetry": 0.13}, "C5": {"Vzz_1e21_V_per_m2": 2.22, "asymmetry": 0.19}, "C6": {"Vzz_1e21_V_per_m2": 2.56, "asymmetry": 0.3}, "C7": {"Vzz_1e21_V_per_m2": 1.67, "asymmetry": 0.51}, "C8": {"Vzz_1e21_V_per_m2": 2.59, "asymmetry": 0.47}, "C9": {"Vzz_1e21_V_per_m2": 3.73, "asymmetry": 0.3}, "C10": {"Vzz_1e21_V_per_m2": 3.38, "asymmetry": 0.49}, "C11": {"Vzz_1e21_V_per_m2": 2.84, "asymmetry": 0.43}, "H1": {"Vzz_1e21_V_per_m2": 3.16, "asymmetry": 0.18, "isotope": "2H", "quadrupole_coupling_size_MHz": 0.218, "highest_NQR_line_MHz": 0.173}, "H2": {"Vzz_1e21_V_per_m2": 2.69, "asymmetry": 0.05, "isotope": "2H", "quadrupole_coupling_size_MHz": 0.186, "highest_NQR_line_MHz": 0.142}, "H3": {"Vzz_1e21_V_per_m2": 2.82, "asymmetry": 0.01, "isotope": "2H", "quadrupole_coupling_size_MHz": 0.195, "highest_NQR_line_MHz": 0.147}, "H4": {"Vzz_1e21_V_per_m2": 2.91, "asymmetry": 0.06, "isotope": "2H", "quadrupole_coupling_size_MHz": 0.201, "highest_NQR_line_MHz": 0.154}, "H5": {"Vzz_1e21_V_per_m2": 2.86, "asymmetry": 0.07, "isotope": "2H", "quadrupole_coupling_size_MHz": 0.197, "highest_NQR_line_MHz": 0.152}, "H6": {"Vzz_1e21_V_per_m2": 2.87, "asymmetry": 0.07, "isotope": "2H", "quadrupole_coupling_size_MHz": 0.198, "highest_NQR_line_MHz": 0.152}, "H7": {"Vzz_1e21_V_per_m2": 3.02, "asymmetry": 0.17, "isotope": "2H", "quadrupole_coupling_size_MHz": 0.208, "highest_NQR_line_MHz": 0.165}, "H8": {"Vzz_1e21_V_per_m2": 2.87, "asymmetry": 0.07, "isotope": "2H", "quadrupole_coupling_size_MHz": 0.198, "highest_NQR_line_MHz": 0.152}, "H9": {"Vzz_1e21_V_per_m2": 2.66, "asymmetry": 0.04, "isotope": "2H", "quadrupole_coupling_size_MHz": 0.184, "highest_NQR_line_MHz": 0.14}, "H10": {"Vzz_1e21_V_per_m2": 2.79, "asymmetry": 0.03, "isotope": "2H", "quadrupole_coupling_size_MHz": 0.193, "highest_NQR_line_MHz": 0.146}, "H11": {"Vzz_1e21_V_per_m2": 2.66, "asymmetry": 0.04, "isotope": "2H", "quadrupole_coupling_size_MHz": 0.184, "highest_NQR_line_MHz": 0.139}, "O1": {"Vzz_1e21_V_per_m2": -14.2, "asymmetry": 0.41, "isotope": "17O", "quadrupole_coupling_size_MHz": 8.81, "highest_NQR_line_MHz": 2.56}, "O2": {"Vzz_1e21_V_per_m2": -11.8, "asymmetry": 0.4, "isotope": "17O", "quadrupole_coupling_size_MHz": 7.29, "highest_NQR_line_MHz": 2.12}, "N1": {"Vzz_1e21_V_per_m2": -5.65, "asymmetry": 0.37, "isotope": "14N", "quadrupole_coupling_size_MHz": 2.79, "highest_NQR_line_MHz": 2.35}, "N2": {"Vzz_1e21_V_per_m2": -8.42, "asymmetry": 0.23, "isotope": "14N", "quadrupole_coupling_size_MHz": 4.16, "highest_NQR_line_MHz": 3.36}, "Br": {"Vzz_1e21_V_per_m2": 73.0, "asymmetry": 0.09, "Vzz_axis": "towards a neighbouring C", "isotope": "79Br", "quadrupole_coupling_size_MHz": 545, "highest_NQR_line_MHz": 273}}}, "ground_state": {"method": "r²SCAN+rVV10", "program": "dft", "energy_above_hull_meV_per_atom": 245, "magnetic_order": "none"}, "notes_on_the_results": {"notes": ["Among the atoms of Br, Vzz lies along 2 different directions.", "By Löwdin's projections, Br's p orbital along the axis of Vzz holds 1.21 electrons, and the two across it 1.94 each on average. These counts move charge from anions to cations, so they compare only between sites with like neighbours, and to about 0.03 electron. In our tests such counts followed large changes of a gradient, but not always those of about 10%.", "The remaining notes are on the crystal's structure and ground state.", "The crystal's relaxation moved far from the starting structure.", "Its volume ends 5% smaller and its cell's b ends 9% shorter than in the measured structure from which it began. The calculation leaves out thermal and zero-point expansion."]}, "run_times": {"this_property": ["r²SCAN+rVV10 single point with electric field gradients (54 atoms, 72 k-points): 16 s on 16 vCPUs (AMD EPYC).", "r²SCAN+rVV10 single point (54 atoms, 72 k-points): 35 s on 16 vCPUs (AMD EPYC).", "Together these used 14 vCPU-minutes."]}}